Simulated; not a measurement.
{"formula": "Mg2Si", "space_group": "Fm-3m", "property": "the elastic constants, and the bulk, shear and Young's moduli", "method": {"name": "small strains, starting from the crystal as relaxed in vdW-DF2", "program": "VASP 6.6.1", "run_in": "vdW-DF2", "as_run": ["VASP strained the relaxed crystal, in vdW-DF2."], "in_general": "The cell is strained slightly along each independent direction, its atoms are relaxed, and the elastic constants are read from the stresses, in the ground state's own method and magnetic order. The moduli are Hill's means for a dense polycrystal at 0 K. They say how a perfect crystal gives at first, and nothing of when it yields or breaks. Our DFT code, VASP or ABINIT gives the forces and stresses, and our own scripts fit the constants to them. Outside our DFT code they also relax the atoms, and they correct VASP's stress for its cutoff."}, "notes": ["VASP strained the relaxed crystal, in vdW-DF2."], "structure": {"cell": {"a": 6.408}, "sites": [["Mg", "8c", 0.25, 0.25, 0.25], ["Si", "4a", 0, 0, 0]], "relaxed_in": "vdW-DF2", "starting_structure": "a measured one from the Crystallography Open Database"}, "values": {"bulk_modulus_in_GPa": 50, "shear_modulus_in_GPa": 43, "Young's_modulus_in_GPa": 100}, "notes_on_the_results": {"notes": ["Elastic constants in GPa (atoms relaxed under strains of about 1%): C₁₁ = 109, C₁₂ = 19.7, C₄₄ = 42.2.", "A polycrystal, by Hill's mean: bulk modulus 49.5 GPa, shear modulus 43.2 GPa, Young's modulus 100 GPa, Poisson's ratio 0.16."]}, "run_times": {"this_calculation": ["The learned potential PET-OMat, finite-difference Hessian to precondition DFT's relaxation, 2 runs (3 atoms): 10 s each on 4 vCPUs (AMD EPYC).", "VASP, vdW-DF2 relaxation in a fixed cell for the elastic constants, 2 runs (3 atoms, 16×16×16 k-mesh, 2 steps): 2.0 min each on 16 vCPUs (AMD EPYC).", "Together these used 65 vCPU-minutes."]}}